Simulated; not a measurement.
{"formula": "RhSnIrO6", "space_group": "P4_2nm", "property": "Mössbauer parameters", "of": {"nucleus": "119Sn"}, "method": {"name": "r²SCAN", "program": "dft", "known_error": "In our tests its isomer shifts missed 27 measured ones by 0.12 mm/s on average, and its splittings were typically a quarter off, and too large for tin(II)."}, "notes": ["The parameters are for atoms at rest. Velocities are for the γ ray of 23.87 keV. The splitting has the sign of eQVzz, for the excited level's tabulated quadrupole moment Q of −132 mb (Stone, IAEA, INDC(NDS)-0833, 2021).", "The hyperfine field rests on the calculated magnetic order, leaves out its orbital and dipolar parts, and isn't given as a value. At Sb in Pd₂MnSb it was 15% too large (Phys. Rev. C 13, OSTI 7362589).", "The isomer shift is against CaSnO₃ or SnO₂, from the density at the nucleus by a straight line that is fitted to the measured shifts of 27 sites. How well it ranks similar crystals hasn't been tested.", "Spin–orbit coupling is left out, which can move the gradients at and beside Sn and Ir. In our tests it moved some heavy elements' by next to nothing, and Bi's in Bi₂Se₃ by over half.", "The gradients are those of the magnetic state, whose order, uneven filling of the orbitals or slight distortion can give a site a gradient or an asymmetry that the structure's symmetry forbids.", "The remaining notes are on the crystal's structure and ground state.", "Without a U, r²SCAN can turn an insulating oxide or halide with moments into a metal.", "The magnetic orders were compared without spin–orbit coupling, which is strong on Ir, and can change which is lowest.", "r²SCAN can give a metal moments that are too large, or that the real one lacks, and can choose the wrong order."], "values": {"sites": {"Sn": {"isomer_shift_mm_per_s": 0.27, "quadrupole_splitting_mm_per_s": -0.69, "Vzz_1e21_V_per_m2": 8.13, "asymmetry": 0.36, "Vzz_axis": "at right angles to c", "contact_hyperfine_field_T": null}}}, "structure": {"cell": {"a": 4.586, "c": 9.5}, "sites": [["Rh", "2a", 0, 0, 0], ["Sn", "2a", 0, 0, 0.3313], ["Ir", "2a", 0, 0, 0.6636], ["O", "4c", 0.1852, 0.1852, 0.8302], ["O", "4c", 0.1932, 0.1932, 0.502], ["O", "4c", 0.199, 0.199, 0.163]], "relaxed_in": "r²SCAN", "starting_structure": "a calculated one from the Alexandria database"}, "ground_state": {"method": "r²SCAN", "program": "dft", "energy_above_hull_meV_per_atom": 69, "magnetic_order": "antiferromagnetic"}, "notes_on_the_results": {"notes": ["At Sn the calculation gives a contact hyperfine field of size 0.6 T.", "By Löwdin's projections, Sn's valence shell holds 0.85 s and 1.44 p electrons, of which the p orbital along the axis of Vzz holds 0.46 electrons, and the two across it 0.49 each on average. These counts move charge from anions to cations, so they compare only between sites with like neighbours, and to about 0.03 electron. In our tests an imbalance of under 0.2 electron followed the gradient poorly. In a few test crystals an s electron was worth about +3.6 mm/s of shift, and a p electron −0.4."]}, "run_times": {"this_property": ["r²SCAN single point with electric field gradients, 2 runs (36 atoms, spin-polarised): 33 s (147 k-points) and 46 s (243 k-points) on 16 vCPUs (AMD EPYC).", "r²SCAN single point (36 atoms, 243 k-points, spin-polarised): 55 s on 16 vCPUs (AMD EPYC).", "Together these used 36 vCPU-minutes."]}}